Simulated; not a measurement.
{"material": "amorphous SiO₂/largely crystalline HfO₂ with an oxide layer of 75% Y and 25% Ge", "family": "dipole layers between amorphous silica and largely crystalline hafnia", "design": {"dopant": "Y", "codopant": "Ge", "share": 25}, "added_cations_1e14_per_cm2": {"Ge": 1.81, "Y": 5.44}, "method": "Learned potentials made this structure. NEP89 quenched the two films, and PET-MAD relaxed them, and then, with every mass set to 25 u, melted the middle of the stack at 5000 K, held it at 3200 K for 4.5 ps, cooled it to 1400 K in 9 ps and then to 100 K, and relaxed it. r²SCAN at 500 eV (PAW, Γ point, dipole correction) then relaxed it for up to 12 steps, towards 0.12 eV/Å. Atoms tagged 0 stayed where the potentials put them, and those tagged 2 moved as one body. The undoped stacks' and crystalline oxides' values were calculated beforehand in the DFT code, with the same PAW files. A threshold shift is the vacuum step of a blank, which is the same stack with a layer of HfO₂, less this stack's.", "check_against_measurements": "This method missed its check: for six elements, differences between mean shifts were 0.32 V off, where 0.25 was allowed and predicting no change gives 0.44. That supports a large change's direction, and not its size. The other quantities are unchecked. No measured shift was compared for Ge. Measured with Y alone, in other stacks: −0.14 V for 0.1 nm of its oxide, and −0.22 V for 0.7 nm (Zheng et al., IEEE Transactions on Electron Devices, 2022).", "limits": "There is no silicon channel, gate metal or fixed charge, and the layer was put at the interface by hand. The potentials have no explicit long-range electrostatics. PET-MAD's energies favour large dipoles more than r²SCAN's do, so it probably exaggerates differences between layers. The slab's free faces can set its gap. The melt's height is fixed by an assumed volume for each oxide, which the added thickness mostly repeats.", "note": "This is one small glass. Its step scatters from glass to glass by 0.6 to 1.2 V, depending on the layer, so only the mean of many is a prediction. A state's shares are as the DFT code divides it among the atoms, and another division would give other shares.", "zero_of_the_shifts": "The blank only adds HfO₂ to HfO₂, which should shift nothing, yet its vacuum step lies 0.26 ± 0.05 V from that of the stack with no layer, for an unknown cause. So the zero of these shifts is unsure by about that much, and those from the blank were mostly more negative than the measured ones.", "threshold_shift_of_all_cells_V": {"mean": -0.322, "standard_error": 0.075, "cells": 128, "mean_from_the_stack_with_no_layer": -0.057}, "r2SCAN": {"vacuum_step_hafnia_less_silica_eV": -3.799, "slab_gap_eV": 0.968, "highest_filled_state_shares": {"Si": 0.07, "O": 0.93, "Hf": 0.0, "Y": 0.0, "Ge": 0.0}, "lowest_empty_state_shares": {"Si": 0.0, "O": 0.4, "Hf": 0.6, "Y": 0.0, "Ge": 0.0}, "threshold_shift_V": 1.494, "largest_force_left_eV_per_angstrom": 0.077, "dopants": {"Ge": {"effective_coordination_number": 3.94, "oxygen_bond_angstrom": 1.736, "share_of_its_oxygens_on_Si": 0.75, "share_of_its_oxygens_on_Hf": 0.12}, "Y": {"effective_coordination_number": 5.52, "oxygen_bond_angstrom": 2.274, "share_of_its_oxygens_on_Si": 0.41, "share_of_its_oxygens_on_Hf": 0.67}}, "Si_O_Si_bridges": 40, "oxygens_on_one_Si": 16, "O_O_bonds": 0}, "structure_from_the_learned_potentials": {"cell_angstrom": [10.5, 10.5, 29.0], "elements": "Si O Si Si Si O O Si O O Si O O O O O Si O Si O O O O Si O Si Si O O O O Si O O O Si Si Si O O O Si Si Si Si O Si O O O O O O Si O O Si O O O O O O O O O Si O O Si O O Hf Hf O O O O Hf O Hf O O O O O O O Hf O O O O Hf Hf O O O Hf Hf O O Hf Hf O O O Hf O O O O O O O Hf Hf O Hf O O O O O O O O Hf O Hf O Hf Hf O O Hf O Hf O Hf O Hf Hf O Y Ge O Y Y O O Y O O Ge O O O Y Y O O O O O", "tags": "000101000001100001110101011000110100001110110110101011000011010011101011212221211122111211212222122122212211221122212211112211121211211221221111111111111111111111111", "positions_angstrom": [[4.517, 4.554, 6.104], [3.075, 4.313, 6.798], [4.161, 9.939, 6.122], [1.461, 6.986, 9.26], [8.043, 7.101, 6.187], [4.244, 0.623, 10.127], [4.951, 3.144, 5.448], [3.866, 0.668, 8.602], [1.1, 3.578, 8.464], [8.564, 9.489, 8.553], [5.426, 1.963, 6.465], [8.017, 8.326, 10.717], [1.553, 5.969, 10.613], [9.339, 2.092, 8.193], [1.422, 2.11, 6.357], [8.844, 5.83, 5.591], [1.598, 0.598, 6.938], [0.072, 7.906, 9.552], [4.943, 0.558, 11.556], [2.96, 7.76, 9.485], [9.036, 8.365, 6.249], [3.849, 6.914, 11.725], [6.899, 2.22, 7.03], [9.176, 6.454, 13.417], [2.257, 0.732, 8.416], [4.37, 7.337, 10.174], [9.336, 8.874, 9.925], [7.51, 6.721, 7.685], [4.508, 1.939, 7.819], [8.569, 0.456, 6.296], [9.43, 8.061, 13.216], [0.227, 8.962, 12.521], [5.689, 4.797, 7.211], [3.062, 4.975, 15.847], [2.621, 10.382, 5.902], [6.006, 6.187, 7.984], [9.541, 4.578, 6.306], [8.461, 1.982, 6.811], [5.398, 8.537, 10.474], [5.35, 6.187, 9.5], [10.068, 9.706, 11.232], [9.264, 9.726, 7.086], [2.235, 6.56, 11.943], [4.504, 4.692, 15.156], [1.624, 3.633, 6.912], [7.392, 0.174, 16.444], [8.446, 2.617, 14.274], [5.227, 0.574, 5.65], [6.517, 8.379, 12.936], [0.638, 4.596, 6.047], [9.058, 5.676, 12.023], [5.017, 7.252, 7.263], [2.214, 5.724, 13.3], [6.676, 8.908, 11.414], [9.304, 4.631, 7.94], [4.519, 5.859, 5.113], [5.155, 7.275, 5.636], [0.322, 10.137, 7.13], [1.363, 6.366, 7.85], [4.111, 10.155, 12.576], [6.736, 7.377, 5.252], [2.218, 9.318, 17.545], [4.384, 8.617, 5.215], [4.37, 9.854, 7.761], [7.048, 3.98, 11.638], [9.513, 3.637, 10.372], [8.693, 4.12, 11.662], [8.979, 3.137, 5.79], [6.519, 0.056, 11.472], [10.008, 3.449, 8.825], [4.833, 4.308, 13.613], [0.583, 9.821, 13.845], [3.729, 2.93, 22.366], [1.754, 6.309, 15.165], [8.972, 1.52, 21.881], [3.731, 1.558, 23.841], [1.982, 4.048, 22.064], [3.805, 2.64, 20.082], [0.23, 2.934, 22.362], [5.563, 2.382, 18.165], [3.88, 9.038, 18.579], [0.55, 4.117, 16.755], [5.477, 1.52, 21.88], [3.727, 6.818, 23.812], [5.284, 10.393, 18.059], [9.585, 5.339, 18.701], [7.463, 0.14, 19.363], [1.984, 9.305, 22.052], [5.588, 6.637, 19.775], [2.62, 8.018, 14.897], [7.229, 4.379, 23.885], [7.296, 5.509, 19.989], [3.726, 4.376, 23.887], [0.232, 8.188, 22.333], [5.477, 5.526, 23.45], [8.978, 4.045, 22.07], [8.792, 8.152, 18.06], [3.735, 9.614, 23.871], [8.982, 0.264, 23.458], [0.294, 8.696, 18.072], [5.477, 4.046, 22.074], [0.231, 4.378, 23.879], [7.232, 8.185, 22.337], [3.764, 3.692, 18.199], [0.228, 6.818, 23.804], [5.475, 6.773, 21.858], [1.966, 2.367, 18.19], [8.828, 6.882, 19.784], [5.486, 9.303, 22.055], [1.981, 6.778, 21.854], [0.093, 7.934, 19.991], [10.408, 10.002, 16.486], [7.226, 1.56, 23.842], [0.233, 9.616, 23.871], [0.231, 1.559, 23.832], [9.035, 1.33, 19.78], [3.733, 8.186, 22.334], [7.226, 6.818, 23.813], [5.54, 1.221, 19.759], [3.89, 7.84, 20.146], [9.121, 3.235, 12.948], [8.729, 3.484, 15.594], [8.973, 6.775, 21.855], [7.236, 9.615, 23.876], [7.219, 2.54, 20.249], [1.805, 1.403, 15.534], [0.322, 2.681, 20.273], [1.981, 5.526, 23.443], [7.14, 8.045, 20.151], [7.226, 2.932, 22.368], [3.612, 0.076, 19.877], [7.054, 9.243, 17.855], [8.979, 5.526, 23.445], [0.59, 7.118, 16.779], [5.113, 5.005, 18.725], [5.484, 0.264, 23.459], [1.985, 1.522, 21.879], [0.671, 4.076, 18.731], [8.982, 9.303, 22.053], [1.985, 0.264, 23.456], [7.096, 8.314, 15.847], [1.943, 1.235, 19.823], [1.996, 10.022, 15.462], [5.49, 7.841, 18.053], [7.22, 3.962, 18.499], [5.927, 3.25, 12.764], [6.817, 2.37, 14.07], [9.449, 5.485, 16.382], [5.495, 1.225, 16.106], [4.905, 2.118, 12.032], [4.095, 10.192, 15.411], [10.447, 1.988, 16.354], [0.237, 0.168, 19.311], [4.968, 3.505, 16.155], [6.773, 6.634, 15.672], [7.908, 6.12, 14.398], [9.186, 1.228, 14.566], [7.321, 5.664, 16.995], [4.517, 8.528, 13.783], [8.843, 9.679, 14.952], [5.153, 6.253, 15.2], [1.457, 7.989, 12.21], [9.158, 2.543, 18.238], [2.377, 4.937, 18.877], [10.366, 5.956, 14.4]]}, "structure_after_r2SCAN": {"cell_angstrom": [10.5, 10.5, 29.0], "elements": "Si O Si Si Si O O Si O O Si O O O O O Si O Si O O O O Si O Si Si O O O O Si O O O Si Si Si O O O Si Si Si Si O Si O O O O O O Si O O Si O O O O O O O O O Si O O Si O O Hf Hf O O O O Hf O Hf O O O O O O O Hf O O O O Hf Hf O O O Hf Hf O O Hf Hf O O O Hf O O O O O O O Hf Hf O Hf O O O O O O O O Hf O Hf O Hf Hf O O Hf O Hf O Hf O Hf Hf O Y Ge O Y Y O O Y O O Ge O O O Y Y O O O O O", "tags": "000101000001100001110101011000110100001110110110101011000011010011101011212221211122111211212222122122212211221122212211112211121211211221221111111111111111111111111", "positions_angstrom": [[4.517, 4.554, 6.104], [3.075, 4.313, 6.798], [4.161, 9.939, 6.122], [1.534, 7.023, 9.102], [8.043, 7.101, 6.187], [4.214, 0.586, 10.134], [4.951, 3.144, 5.448], [3.866, 0.668, 8.602], [1.1, 3.578, 8.464], [8.564, 9.489, 8.553], [5.426, 1.963, 6.465], [8.093, 8.358, 10.71], [1.631, 5.958, 10.443], [9.339, 2.092, 8.193], [1.422, 2.11, 6.357], [8.844, 5.83, 5.591], [1.598, 0.598, 6.938], [0.119, 7.9, 9.51], [4.981, 0.593, 11.519], [3.022, 7.827, 9.479], [9.036, 8.365, 6.249], [3.905, 6.919, 11.684], [6.899, 2.22, 7.03], [9.238, 6.472, 13.265], [2.257, 0.732, 8.416], [4.421, 7.378, 10.134], [9.398, 8.872, 9.867], [7.51, 6.721, 7.685], [4.508, 1.939, 7.819], [8.569, 0.456, 6.296], [9.528, 8.074, 13.102], [0.331, 8.966, 12.387], [5.689, 4.797, 7.211], [3.179, 5.006, 15.699], [2.621, 10.382, 5.902], [6.006, 6.187, 7.984], [9.541, 4.578, 6.306], [8.461, 1.982, 6.811], [5.452, 8.557, 10.533], [5.398, 6.216, 9.511], [10.15, 9.744, 11.141], [9.264, 9.726, 7.086], [2.282, 6.519, 11.784], [4.623, 4.712, 15.051], [1.624, 3.633, 6.912], [7.531, 0.157, 16.255], [8.466, 2.649, 14.231], [5.227, 0.574, 5.65], [6.68, 8.529, 12.937], [0.638, 4.596, 6.047], [9.1, 5.732, 11.858], [5.017, 7.252, 7.263], [2.252, 5.623, 13.112], [6.774, 8.99, 11.378], [9.304, 4.631, 7.94], [4.519, 5.859, 5.113], [5.155, 7.275, 5.636], [0.322, 10.137, 7.13], [1.476, 6.497, 7.68], [4.21, 10.214, 12.614], [6.736, 7.377, 5.252], [2.399, 9.225, 17.389], [4.384, 8.617, 5.215], [4.37, 9.854, 7.761], [7.097, 3.996, 11.539], [9.564, 3.586, 10.382], [8.731, 4.163, 11.604], [8.979, 3.137, 5.79], [6.568, 0.134, 11.389], [10.008, 3.449, 8.825], [4.952, 4.381, 13.507], [0.697, 9.821, 13.713], [3.979, 2.818, 22.167], [1.847, 6.264, 14.948], [9.222, 1.408, 21.682], [3.981, 1.446, 23.642], [2.232, 3.936, 21.865], [4.042, 2.543, 19.906], [0.48, 2.822, 22.163], [5.783, 2.3, 17.962], [4.096, 8.952, 18.364], [0.71, 4.052, 16.512], [5.728, 1.408, 21.681], [3.977, 6.706, 23.613], [5.508, 10.315, 17.913], [9.79, 5.233, 18.507], [7.704, 0.065, 19.176], [2.234, 9.193, 21.853], [5.833, 6.558, 19.572], [2.713, 7.961, 14.687], [7.48, 4.267, 23.686], [7.528, 5.414, 19.775], [3.976, 4.264, 23.688], [0.482, 8.076, 22.134], [5.728, 5.414, 23.251], [9.228, 3.933, 21.871], [8.992, 8.096, 17.925], [3.985, 9.502, 23.672], [9.232, 0.152, 23.259], [0.477, 8.636, 17.893], [5.727, 3.934, 21.876], [0.482, 4.267, 23.68], [7.482, 8.073, 22.138], [3.968, 3.625, 18.025], [0.479, 6.706, 23.605], [5.725, 6.661, 21.659], [2.197, 2.28, 17.99], [9.055, 6.791, 19.584], [5.737, 9.191, 21.856], [2.232, 6.666, 21.655], [0.327, 7.828, 19.812], [10.574, 9.978, 16.329], [7.477, 1.448, 23.643], [0.484, 9.504, 23.672], [0.481, 1.447, 23.633], [9.276, 1.24, 19.586], [3.984, 8.074, 22.135], [7.477, 6.707, 23.614], [5.769, 1.145, 19.556], [4.147, 7.772, 19.949], [9.131, 3.399, 12.976], [8.699, 3.438, 15.61], [9.224, 6.663, 21.656], [7.486, 9.503, 23.677], [7.461, 2.46, 20.046], [2.037, 1.329, 15.377], [0.568, 2.59, 20.088], [2.231, 5.414, 23.244], [7.378, 7.948, 19.993], [7.477, 2.82, 22.169], [3.82, -0.021, 19.675], [7.266, 9.199, 17.653], [9.229, 5.414, 23.246], [0.728, 7.072, 16.601], [5.32, 4.913, 18.578], [5.734, 0.152, 23.26], [2.235, 1.41, 21.68], [0.854, 3.956, 18.49], [9.232, 9.191, 21.854], [2.235, 0.152, 23.258], [7.396, 8.262, 15.724], [2.171, 1.143, 19.62], [2.166, 9.943, 15.309], [5.733, 7.771, 17.861], [7.45, 3.865, 18.255], [5.981, 3.272, 12.654], [6.855, 2.363, 13.97], [9.595, 5.444, 16.211], [5.611, 1.146, 15.913], [4.918, 2.162, 11.96], [4.262, 10.02, 15.387], [10.648, 1.925, 16.105], [0.463, 0.07, 19.166], [5.058, 3.489, 16.025], [6.93, 6.616, 15.555], [7.975, 6.071, 14.231], [9.279, 1.272, 14.403], [7.492, 5.669, 16.887], [4.601, 8.416, 13.556], [8.974, 9.691, 14.744], [5.286, 6.268, 15.149], [1.522, 7.946, 12.113], [9.458, 2.443, 18.055], [2.546, 4.841, 18.667], [10.431, 5.954, 14.234]]}, "run_times": ["melt and quench of 2 cells with the learned potential PET-MAD, 64 runs (165 atoms): 2,286 to 6,324 s each on 4 vCPUs (AMD EPYC, Intel Xeon).", "r²SCAN relaxation, 128 runs (165 atoms): 93 to 1,275 s each on 16 vCPUs (AMD EPYC, Intel Xeon).", "HSE06 single point, 4 runs (165 atoms): 415 to 929 s each on 16 vCPUs (AMD EPYC, Intel Xeon)."]}